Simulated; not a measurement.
{"formula": "AgGaTe2", "space_group": "I-42d", "property": "relaxed structure and ground state", "method": {"name": "RPBE", "program": "dft", "in_general": "The crystal is relaxed with density functional theory in a plane-wave PAW code, using RPBE, a GGA functional, with spin. DFT starts from a learned potential's guess (PET-MAD or PET-OMat) where that lies near the starting structure, and from the starting structure too where the guess goes far. A few collinear magnetic orders are tried wherever a moment survives, and the relaxation keeps the starting symmetry unless such an order lowers it. All this is at 0 K, for perfectly ordered crystals, without zero-point energy, spin–orbit coupling, a Hubbard U or long-range dispersion forces.", "caveats": ["Spin–orbit coupling, which is left out, may narrow or close this gap. In our tests on 257 tellurides, pooled over methods from PBE and r²SCAN to hybrids and G₀W₀, it took 0.2 eV off the gap in the median, and up to 0.6."]}, "structure": {"cell": {"a": 6.512, "c": 12.464}, "sites": [["Ag", "4a", 0, 0, 0], ["Ga", "4b", 0, 0, 0.5], ["Te", "8d", 0.2691, 0.25, 0.125]], "relaxed_in": "RPBE", "starting_structure": "a measured one from the Crystallography Open Database", "before_relaxation": {"space_group": "I-42d", "cell": {"a": 6.288, "c": 11.94}, "sites": [["Ag", "4a", 0, 0, 0], ["Ga", "4b", 0, 0, 0.5], ["Te", "8d", 0.26, 0.25, 0.125]]}}, "values": {"volume_Å3_per_atom": 33.04, "density_g_per_cm3": 5.44, "formation_energy_eV_per_atom": -0.314, "band_gap_eV": 0.18, "least_direct_gap_eV": 0.18, "magnetic_order": "none"}, "measured": ["Measured at an unlisted temperature: a = 6.288 Å and c = 11.940 Å (Hahn et al., Zeitschrift für anorganische und allgemeine Chemie, 1953; COD 1509354). The relaxed volume is 12.0% larger. In the measured cell, the relaxed fractional coordinates put every atom within 0.06 Å of its measured place."], "notes_on_the_results": {"notes": ["Relaxed AgGaTe₂: space group I-42d, 8 atoms in the primitive cell, 33.04 Å³ per atom, 5.44 g/cm³", "Neighbours: Ag has 4 Te at 2.85 Å [AgTe₄ tetrahedron, angles 107 to 114°]. Ga has 4 Te at 2.71 Å [GaTe₄ tetrahedron]. Te has 2 Ga at 2.71 Å and 2 Ag at 2.85 Å.", "Formation energy: −0.314 eV per atom, from fcc Ag (space group Fm-3m), α-Ga (space group Cmce) and trigonal Te (space group P3_121).", "Magnetism: no moments survive from a start with parallel spins.", "Band gap (RPBE): 0.18 eV, direct, at Γ. Spin–orbit coupling, which is left out, may narrow or close this gap. In our tests on 257 tellurides, pooled over methods from PBE and r²SCAN to hybrids and G₀W₀, it took 0.2 eV off the gap in the median, and up to 0.6."]}, "run_times": {"this_calculation": ["RPBE single point, 5 runs (8 atoms): from 3 s (75 k-points, light settings) to 11 s (36 k-points, spin-polarised) on 4 vCPUs (AMD EPYC), summing to 34 s.", "RPBE relaxation (8 atoms, 75 k-points, 5 steps): 20 s on 4 vCPUs (AMD EPYC).", "RPBE single point with band energies, 3 runs (8 atoms, 5×5×5 k-mesh): from 7 s (bands at 3 k-points) to 22 s (bands at 61 k-points) on 4 vCPUs (AMD EPYC), summing to 36 s.", "Together these used 6.0 vCPU-minutes."]}}